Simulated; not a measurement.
{"formula": "Na2BiSnCl8", "space_group": "P2/m", "property": "refractive index and optical absorption", "method": {"name": "r²SCAN+rVV10 by independent particles, moved to HSE06's gap, without excitons, local fields, phonons or spin–orbit coupling", "program": "dft", "known_error": "We have no test on magnets, and in our tests on 54 other crystals with direct gaps over 1.2 eV, it missed the refractive index measured below the gap by 3% on average."}, "notes": ["The onsets share the error of HSE06's gap. We have no test on such magnets, and in our tests on 44 magnetic insulators of 3d metals HSE06 missed the measured gap by 0.7 eV on average.", "The remaining notes are on the crystal's structure and ground state.", "Without spin–orbit coupling, the gap in r²SCAN+rVV10 of a compound of Pb, Bi or Po can be far wider than the real one, as it is in PbTe and Bi₂Te₃.", "r²SCAN+rVV10 can choose the wrong magnetic order, or give one to a crystal that really has none."], "caution": "Some of these results are doubtful; see the notes after them.", "values": {"refractive_index_at_long_wavelengths": 2.19, "electronic_permittivity": 4.79, "refractive_index_at_589_nm": 1.92, "refractive_index_at_589_nm_by_polarisation": {"at 41° from a": 1.78, "at 38° from c": 1.96, "along b": 2.0}, "birefringence_at_long_wavelengths": 0.677, "birefringence_at_589_nm": 0.223, "abbe_number": null, "onset_of_direct_absorption_at_1_per_μm_eV": 1.06, "onset_above_band_gap_eV": 0.05, "onset_of_direct_absorption_at_10_per_μm_eV": 1.06, "direct_absorption_at_589_nm_per_μm": 0, "efficiency_of_an_ideal_solar_cell_0.5_μm_thick_by_direct_absorption_percent": 7.9}, "structure": {"cell": {"a": 6.181, "b": 8.138, "c": 6.447, "beta": 92.9}, "sites": [["Na", "2i", 0, 0.2524, 0], ["Bi", "1g", 0.5, 0, 0.5], ["Sn", "1h", 0.5, 0.5, 0.5], ["Cl", "2m", 0.2429, 0, 0.1561], ["Cl", "2n", 0.2533, 0.5, 0.1697], ["Cl", "4o", 0.2635, 0.2569, 0.6523]], "relaxed_in": "r²SCAN+rVV10", "starting_structure": "a calculated one from the Alexandria database"}, "ground_state": {"method": "r²SCAN+rVV10", "program": "dft", "energy_above_hull_meV_per_atom": 82, "magnetic_order": "antiferromagnetic"}, "notes_on_the_results": {"notes": ["Every transition is moved up by 0.57 eV, which makes the least direct gap 1.06 eV, as in HSE06. The band gap in HSE06 is 1.02 eV, and without phonons nothing is absorbed between the two.", "The transition across r²SCAN+rVV10's least direct gap is weak: its Kane energy 2|p|²/m is 0.18 eV, as a mean over polarisations. No transition at that point up to 3.0 eV higher has a mean Kane energy of 1 eV. But absorption is strong just above that gap, so the transition across the least direct gap doesn't describe the edge.", "Up to 8 eV, the mean ε₂, smoothed by 0.1 eV, has peaks of 0.52 at 3.4 eV, 6.6 at 5.5 eV and 3.6 at 7.0 eV.", "The mean index rises by 0.2267 from 656 to 486 nm, for an Abbe number of 4.0, which doesn't count, since the crystal absorbs at or near those wavelengths.", "Sunlight (AM1.5G) offers 47.3 mA/cm² above the band gap of 1.02 eV, of which a film 500 nm thick on a mirror, with no reflection at its front, absorbs 12.5. With only the radiative loss of a perfect absorber with that gap, a film's efficiency would be 7.9%. That is as uncertain as the absorption near the edge.", "The shift exceeds the gap that it corrects, so the strength of the absorption near the edge is uncertain. Where that absorption is strong, the index is uncertain too, even at long wavelengths. In a magnet one shift for all transitions is crude, and those within an ion's own shell, which colour many such crystals, are missing. If p, d or f levels of Bi form a band edge, spin–orbit coupling mixes them, which can brighten a weak or forbidden transition, though not one that parity forbids."]}, "run_times": {"this_property": ["HSE06 single point with band energies (24 atoms, 12 k-points, bands at 9 k-points, spin-polarised): 71 s on 32 vCPUs (Intel Xeon).", "r²SCAN+rVV10 single point with independent-particle optics (24 atoms, 144 k-points, 219 bands, k·p interpolation between the k-points, spin-polarised): 4.3 min on 16 vCPUs (Intel Xeon).", "r²SCAN+rVV10 single point with independent-particle optics (24 atoms, 144 k-points, 1 k-point for the optics, 31 empty bands, spin-polarised): 2.3 min on 16 vCPUs (Intel Xeon).", "Together these used 2.4 vCPU-hours."]}}